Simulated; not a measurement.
{"formula": "MgZnSe2", "space_group": "P3m1", "property": "self-trapping of a carrier as a small polaron", "of": {"carrier": "electron"}, "method": {"name": "r²SCAN+rVV10 supercell at one k-point, searched from several distortions in PBEsol, with the carrier's self-interaction avoided by taking its energy from an orbital of the distorted, neutral cell and its forces from a run with a twentieth of it", "program": "VASP 6.6.1, with our DFT code for the permittivities", "known_error": "In 34 cases in oxides and halides, of which only three were free holes, it agreed with measurement on whether a carrier traps itself."}, "notes": ["A starting distortion around a single atom was calculated for Zn, and for no other element.", "The remaining notes are on the crystal's structure and ground state.", "The gap in r²SCAN+rVV10 is typically 20 to 30% too narrow, by our tests."], "caution": "The crystal's structure or ground state is in some doubt; see the notes after the results.", "structure": {"cell": {"a": 4.086, "c": 6.706}, "sites": [["Mg", "1a", 0, 0, 0], ["Zn", "1b", "1/3", "2/3", 0.4989], ["Se", "1a", 0, 0, 0.6157], ["Se", "1b", "1/3", "2/3", 0.1341]], "relaxed_in": "r²SCAN+rVV10", "starting_structure": "a calculated one from the Open Quantum Materials Database"}, "values": {"trapping_energy_eV": 0.0}, "ground_state": {"method": "r²SCAN+rVV10", "program": "our DFT code", "energy_above_hull_meV_per_atom": 33, "magnetic_order": "none"}, "notes_on_the_results": {"notes": ["The supercell has 48 atoms, and its images lie 10.6 Å apart. In that cell, at one mean-value k-point, away from Γ, VASP relaxed two starting distortions with PBEsol, in which none bound the electron, and then the likeliest of them with r²SCAN+rVV10. In r²SCAN+rVV10, at that k-point, the undistorted cell's lowest empty orbital is 54% on Se and 43% on Zn, counting only what lies within spheres about the atoms, which would miss much of it if it is s-like.", "No self-trapped electron was found. From the likeliest starting structure it spread too far to count as localised in both functionals, even when the forces that it exerts on the atoms were artificially increased. So the trapping energy is given as 0. A large polaron, wider than the cell, isn't ruled out.", "The remaining notes are on the crystal's structure and ground state.", "Another structure of this formula, one from Alexandria in space group Pna2_1, lies 9 meV per atom below the crystal."]}, "run_times": {"this_property": ["Our DFT code, r²SCAN single point, 2 runs (4 atoms): 5 s (450 k-points) and 6 s (144 k-points) on 4 vCPUs (AMD EPYC).", "Our DFT code, r²SCAN single point with band energies, 2 runs (4 atoms, 144 k-points): 4 s (bands at 4 k-points) and 6 s (bands at 82 k-points) on 4 vCPUs (AMD EPYC).", "Our DFT code, r²SCAN DFPT Γ-point phonons, permittivity and Born charges with their ground state (4 atoms, 196 k-points, further k-points of its own for the field's response): 58 s on 4 vCPUs (AMD EPYC).", "pydefect, finite-size charge corrections: 2 s on 4 vCPUs (AMD EPYC)."]}}